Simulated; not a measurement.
{"formula": "Y4Fe4In", "space_group": "C2/m", "property": "plasma frequency and Fermi velocity", "method": {"name": "r²SCAN", "program": "The DFT code and BoltzTraP2 26.3.1", "known_error": "In our tests on 28 metals, its plasma frequencies missed the measured ones by 13% in the median and were mostly too high, most of all in the magnets Fe and FeSn, at 1.7 and 2.6 times the measured."}, "notes": ["BoltzTraP2 interpolated the bands from 6385 irreducible k-points. The sums over the Fermi surface are at 300 K, without spin–orbit coupling, averaged over magnetic domains. The plasma frequency is Drude's, unscreened. All electrons are taken to have one mean free path λ, which isn't calculated. Correlations that make electrons heavier are left out.", "These are the figures of the magnetic order that is given, and can change much with that order.", "The remaining notes are on the crystal's structure and ground state.", "r²SCAN puts the magnetic metals Cr, Fe and Co too low in energy beside many of their compounds, so one that has been made can seem unstable, most of all where that element is among its competing phases.", "r²SCAN can give a metal moments that are too large, or that the real one lacks, and can choose the wrong order."], "caution": "The crystal's structure or ground state is in some doubt; see the notes after the results.", "structure": {"cell": {"a": 10.598, "b": 4.407, "c": 8.88, "beta": 109.99}, "sites": [["Y", "4i", 0.1068, 0, 0.3904], ["Y", "4i", 0.2405, 0, 0.8359], ["Fe", "4i", 0.402, 0, 0.3865], ["Fe", "4i", 0.4641, 0, 0.1604], ["In", "2a", 0, 0, 0]], "relaxed_in": "r²SCAN", "starting_structure": "a guess, made by putting other elements into a known structure and scaling its cell"}, "values": {"plasma_frequency_eV": 1.61, "rms_fermi_velocity_1e5_m_per_s": 1.71, "resistivity_times_mean_free_path_1e-16_ohm_m2": 34.9, "lowest_plasma_frequency_eV": 1.49, "highest_plasma_frequency_eV": 1.73, "resistivity_times_mean_free_path_along_best_axis_1e-16_ohm_m2": 31.0, "resistivity_times_mean_free_path_along_worst_axis_1e-16_ohm_m2": 38.2}, "ground_state": {"method": "r²SCAN", "program": "dft", "energy_above_hull_meV_per_atom": 205, "magnetic_order": "antiferromagnetic"}, "notes_on_the_results": {"notes": ["The plasma frequency is 1.73 eV at 13° from the normal to the bc plane, 1.61 along b and 1.49 at 13° from c, with a root mean square of 1.61. On their own k-mesh, these sums have 0.74 states per eV and atom at the Fermi level.", "The resistivity times λ is 31.0 × 10⁻¹⁶ Ω m² at 18° from the normal to the bc plane, 36.2 along b and 38.2 at 18° from c, with a harmonic mean of 34.9.", "The remaining notes are on the crystal's structure and ground state.", "In its magnetic order, a distortion shifts atoms by up to 0.03 Å, which is averaged out in the structure that is given."]}, "run_times": {"this_property": ["r²SCAN single point with band energies, 29 runs (18 atoms, 288 k-points, spin-polarised): from 83 s (bands at 426 k-points) to 2.9 min (bands at 373 k-points) on 16 vCPUs (AMD EPYC), summing to 66 min.", "BoltzTraP2, band interpolation and Boltzmann transport, 4 runs (18 atoms, 20 bands): from 4 s (106 irreducible k-points) to 27 s (2,243 irreducible k-points) on 4 vCPUs (AMD EPYC), summing to 42 s.", "BoltzTraP2, band interpolation and Boltzmann transport (18 atoms, 20 bands, 6,385 irreducible k-points): 2.0 min on 32 vCPUs (AMD EPYC).", "Together these used 19 vCPU-hours."]}}